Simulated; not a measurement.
{"formula": "Na2Mg3SnAs4", "space_group": "Cm", "property": "band gap", "method": {"name": "HSE06, without phonons or spin–orbit coupling, but for the values that name the coupling", "program": "dft", "known_error": "In our tests on 27 semiconductors to which it gave under 1 eV, HSE06 missed the measured gap by 0.2 eV on average."}, "notes": ["HSE06's band edges were sought on its k-mesh, at points where the ground state's bands lie at or near their edges, and where its own levels pointed to a narrower gap. So a place that symmetry doesn't fix is usually taken from those bands, and is only rough.", "The change that spin–orbit coupling makes to the gap is from HSE06 made self-consistent with it.", "In our tests on 16 gaps under 4 eV, HSE06 with the coupling was 0.2 eV narrower than measured on average, and it can be 1 eV narrower in an ionic crystal.", "Coordinates of k are in the reciprocal axes of the conventional cell.", "The remaining notes are on the crystal's structure and ground state.", "The ground state's two gaps alone don't show whether spin–orbit coupling has inverted the bands."], "caution": "Some of these results are doubtful; see the notes after them.", "structure": {"cell": {"a": 16.443, "b": 4.339, "c": 7.544, "beta": 117.13}, "sites": [["Na", "2a", 0, 0, 0], ["Na", "2a", 0.4915, 0, 0.4863], ["Mg", "2a", 0.1606, 0, 0.8122], ["Mg", "2a", 0.2936, 0, 0.6114], ["Mg", "2a", 0.6608, 0, 0.3359], ["Sn", "2a", 0.8018, 0, 0.1446], ["As", "2a", 0.1118, 0, 0.44], ["As", "2a", 0.3585, 0, 0.0164], ["As", "2a", 0.6218, 0, 0.9543], ["As", "2a", 0.8609, 0, 0.5289]], "relaxed_in": "r²SCAN+rVV10", "starting_structure": "a calculated one, made by putting other elements into a structure from the Materials Project or the Crystallography Open Database and relaxing it with the learned potential PET-OMat"}, "values": {"band_gap_eV": 0.28, "gap_type": "indirect", "valence_top_at": "near k = (0.02, 0.09, −0.04)", "conduction_bottom_at": "Γ", "least_direct_gap_eV": 0.32, "least_direct_gap_at": "Γ", "band_gap_with_spin_orbit_eV": 0.23, "gap_type_with_spin_orbit": "direct, or nearly so", "least_direct_gap_with_spin_orbit_eV": 0.23}, "ground_state": {"method": "r²SCAN+rVV10", "program": "dft", "energy_above_hull_meV_per_atom": 0, "band_gap_eV": 0.08, "band_gap_with_spin_orbit_eV": 0.06, "magnetic_order": "none"}, "notes_on_the_results": {"notes": ["At their nearest, the two edges' k-points lie 0.14 Å⁻¹ apart.", "In so narrow a gap the coupling may have inverted the bands, which this calculation doesn't check."]}, "run_times": {"this_property": ["HSE06 single point with band energies, 9 runs (10 atoms): from 33 s (36 k-points, bands at 4 k-points) to 60 s (72 k-points, bands at 5 k-points) on 16 vCPUs (Intel Xeon), summing to 6.6 min.", "HSE06+SOC single point with band energies, 5 runs (10 atoms, 48 k-points): from 4.1 min (bands at 3 k-points) to 6.2 min (bands at 15 k-points) on 32 vCPUs (Intel Xeon), summing to 27 min.", "Together these used 16 vCPU-hours."]}}